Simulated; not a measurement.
{"formula": "Ni3CuZn2", "space_group": "P4/mmm", "property": "plasma frequency and Fermi velocity", "method": {"name": "r²SCAN", "program": "The DFT code and BoltzTraP2 26.3.1", "known_error": "In our tests on 28 metals, its plasma frequencies missed the measured ones by 13% in the median and were mostly too high, most of all in the magnets Fe and FeSn, at 1.7 and 2.6 times the measured."}, "notes": ["BoltzTraP2 interpolated the bands from 288 irreducible k-points. The sums over the Fermi surface are at 300 K, without spin–orbit coupling. The plasma frequency is Drude's, unscreened. All electrons are taken to have one mean free path λ, which isn't calculated. Correlations that make electrons heavier are left out."], "structure": {"cell": {"a": 2.853, "c": 8.344}, "sites": [["Ni", "1a", 0, 0, 0], ["Ni", "2g", 0, 0, 0.3366], ["Cu", "1d", 0.5, 0.5, 0.5], ["Zn", "2h", 0.5, 0.5, 0.1713]], "relaxed_in": "r²SCAN", "starting_structure": "a calculated one from the Alexandria database"}, "values": {"plasma_frequency_eV": 4.93, "rms_fermi_velocity_1e5_m_per_s": 5.15, "resistivity_times_mean_free_path_1e-16_ohm_m2": 11.9, "lowest_plasma_frequency_eV": 4.65, "highest_plasma_frequency_eV": 5.06, "resistivity_times_mean_free_path_along_best_axis_1e-16_ohm_m2": 10.5, "resistivity_times_mean_free_path_along_worst_axis_1e-16_ohm_m2": 15.9}, "ground_state": {"method": "r²SCAN", "program": "dft", "energy_above_hull_meV_per_atom": 25, "magnetic_order": "none"}, "notes_on_the_results": {"notes": ["The plasma frequency is 5.06 eV in the ab plane and 4.65 along c, with a root mean square of 4.93. On their own k-mesh, these sums have 0.40 states per eV and atom at the Fermi level.", "The resistivity times λ is 10.5 × 10⁻¹⁶ Ω m² in the ab plane and 15.9 along c, with a harmonic mean of 11.9."]}, "run_times": {"this_property": ["r²SCAN single point with band energies, 3 runs (6 atoms, 726 k-points): from 12 s (bands at 115 k-points) to 20 s (bands at 320 k-points) on 4 vCPUs (AMD EPYC), summing to 48 s.", "BoltzTraP2, band interpolation and Boltzmann transport, 2 runs (6 atoms, 9 bands): 10 s (115 irreducible k-points) and 10 s (288 irreducible k-points) on 4 vCPUs (AMD EPYC).", "Together these used 4.5 vCPU-minutes."]}}